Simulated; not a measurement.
{"formula": "Zr2Mn3Fe", "space_group": "Ama2", "property": "electric field gradients and quadrupole couplings", "method": {"name": "r²SCAN", "program": "dft", "known_error": "In our tests on 74 crystals, none a known magnet or with a U, 83 quadrupole couplings lay typically 10% from the measured ones, but small ones can be far off, and in four salts with nearly degenerate d orbitals Fe's Mössbauer splittings were mostly 1.6 to 3 times too large."}, "notes": ["The gradients are for atoms at rest. Vzz is the tensor's principal value of largest size. A coupling is the size of eQVzz/h, for the isotope's tabulated quadrupole moment Q (Stone, IAEA, INDC(NDS)-0833, 2021). A site's number counts its element's sites in the structure's order.", "The gradients are those of the magnetic state, whose order, uneven filling of the orbitals or slight distortion can give a site a gradient or an asymmetry that the structure's symmetry forbids. Where it makes a site's atoms differ, the largest is given. An NQR line leaves out the hyperfine field of that order, which would split it.", "The remaining notes are on the crystal's structure and ground state.", "r²SCAN puts the magnetic metals Cr, Fe and Co too low in energy beside many of their compounds, so one that has been made can seem unstable, most of all where that element is among its competing phases.", "A non-collinear magnetic order, of which none was calculated, may be lower.", "r²SCAN can give a metal moments that are too large, or that the real one lacks, and can choose the wrong order.", "r²SCAN's large moments on Mn made several metals' volumes over 5% too large in our tests."], "caution": "Some of these results are doubtful; see the notes after them.", "values": {"sites": {"Zr": {"Vzz_1e21_V_per_m2": 2.21, "asymmetry": 0.64, "isotope": "91Zr", "quadrupole_coupling_size_MHz": 9.4, "highest_NQR_line_MHz": 2.64}, "Mn1": {"Vzz_1e21_V_per_m2": -1.37, "asymmetry": 0.94, "Vzz_axis": "towards a neighbouring Mn", "isotope": "55Mn", "quadrupole_coupling_size_MHz": 10.9, "highest_NQR_line_MHz": 2.91}, "Mn2": {"Vzz_1e21_V_per_m2": -0.89, "asymmetry": 0.81, "Vzz_axis": "along a", "isotope": "55Mn", "quadrupole_coupling_size_MHz": 7.07, "highest_NQR_line_MHz": 1.93}, "Mn3": {"Vzz_1e21_V_per_m2": -1.69, "asymmetry": 0.13, "Vzz_axis": "towards a neighbouring Mn", "isotope": "55Mn", "quadrupole_coupling_size_MHz": 13.5, "highest_NQR_line_MHz": 4.02}, "Fe": {"Vzz_1e21_V_per_m2": -2.67, "asymmetry": 0.22}}}, "structure": {"cell": {"a": 8.479, "b": 8.976, "c": 5.057}, "sites": [["Zr", "8c", 0.0617, 0.1693, 0], ["Mn", "4b", 0.25, 0.1681, 0.4876], ["Mn", "4b", 0.25, 0.4171, 0.7046], ["Mn", "4b", 0.25, 0.421, 0.212], ["Fe", "4a", 0, 0, 0.4728]], "relaxed_in": "r²SCAN", "starting_structure": "a calculated one from the Alexandria database"}, "ground_state": {"method": "r²SCAN", "program": "dft", "energy_above_hull_meV_per_atom": 70, "magnetic_order": "antiferromagnetic"}, "notes_on_the_results": {"notes": ["By Löwdin's projections, Mn1's d orbitals hold 5.71 electrons, and dxy + dx²−y² − (dxz + dyz)/2 − dz² is −0.04, with z along the axis of Vzz; Mn2's d orbitals hold 5.70 electrons, and dxy + dx²−y² − (dxz + dyz)/2 − dz² is −0.03, with z along the axis of Vzz; Mn3's d orbitals hold 5.64 electrons, and dxy + dx²−y² − (dxz + dyz)/2 − dz² is −0.07, with z along the axis of Vzz. These counts move charge from anions to cations, so they compare only between sites with like neighbours, and to about 0.03 electron. A positive imbalance makes Vzz more positive, but uneven p orbitals, which aren't counted, often outweigh it.", "At Zr and Fe, a coarser mesh of k-points may change the gradient by up to a quarter, or by 0.04 × 10²¹ V/m² where it is small.", "Where the asymmetry is near 1, Vzz's sign and axis say little.", "The remaining notes are on the crystal's structure and ground state.", "The crystal's relaxation began in space group P6_3/mmc with 12 atoms in the primitive cell, and didn't keep that symmetry.", "Against the structure on which the magnetic orders were first compared, the lowest one's relaxation strains the crystal by up to 3.4% and shifts atoms by up to 0.14 Å."]}, "run_times": {"this_property": ["r²SCAN single point with electric field gradients, 2 runs (24 atoms, spin-polarised): 2.3 min (224 k-points) and 4.7 min (480 k-points) on 16 vCPUs (AMD EPYC).", "r²SCAN single point (24 atoms, 224 k-points, spin-polarised): 5.8 min on 16 vCPUs (Intel Xeon).", "Together these used 3.4 vCPU-hours."]}}